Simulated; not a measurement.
{"formula": "CaSn3Te4", "space_group": "Cmmm", "property": "refractive index and optical absorption", "method": {"name": "r²SCAN with spin–orbit coupling, by independent particles, with the shift that would give HSE06's gap without the coupling, and without excitons, local fields or phonons", "program": "dft"}, "notes": ["Optical spectrum by independent particles, in the DFT code with r²SCAN and spin–orbit coupling, on the structure that r²SCAN+rVV10 relaxed, without excitons, local fields or phonons. Each transition is smeared by 0.1 eV, which limits how well an onset is placed.", "The remaining notes are on the crystal's structure and ground state.", "With spin–orbit coupling a gap in r²SCAN+rVV10 is usually too narrow, so it needn't be nearer the real one than the gap without."], "caution": "Some of these results are doubtful; see the notes after them.", "structure": {"cell": {"a": 9.003, "b": 12.719, "c": 4.484}, "sites": [["Ca", "2a", 0, 0, 0], ["Sn", "2b", 0.5, 0, 0], ["Sn", "4f", 0.25, 0.25, 0.5], ["Te", "4h", 0.2488, 0, 0.5], ["Te", "4i", 0, 0.2494, 0]], "relaxed_in": "r²SCAN+rVV10", "starting_structure": "a calculated one from the Alexandria database"}, "values": {"refractive_index_at_589_nm": null, "onset_of_direct_absorption_at_1_per_μm_eV": null}, "ground_state": {"method": "r²SCAN+rVV10", "program": "dft", "energy_above_hull_meV_per_atom": 30, "magnetic_order": "none"}, "notes_on_the_results": {"notes": ["Since the unshifted direct gap with the coupling is so narrow, none of the figures in these notes is given as a value.", "Every transition is moved up by 0.11 eV, which without the coupling would make the least direct gap 0.42 eV, as in HSE06. The coupling narrows r²SCAN's least direct gap by 0.28 eV, to 0.03 eV, which the shift makes 0.14 eV. It narrows r²SCAN's band gap by 0.26 eV, and the same change turns the 0.38 eV in HSE06 into 0.12 eV.", "Averaged over polarisations, absorption reaches 1 per μm (10⁴ cm⁻¹) at 0.14 eV, which is 0.02 eV above the band gap of 0.12 eV, and 10 per μm at 0.14 eV. At 589 nm (2.10 eV) it is 78 per μm.", "Up to 7 eV, the mean ε₂, smoothed by 0.1 eV, has a peak of 34 at 2.0 eV.", "With the ions held, the mean permittivity is 267.30 in the static limit, for a long-wave index of 16.35 and a birefringence of 5.526. At 589 nm the mean refractive index is 4.64 (4.68 along a, 4.54 along b and 4.72 along c), with a birefringence of 0.179. That photon's energy lies above the direct gap, so the index there is the real part of a complex one, and can change fast with the wavelength. The mean index doesn't rise from 656 nm to 486, where it is 5.32 and 3.13, so it has no Abbe number.", "Sunlight (AM1.5G) offers 69.0 mA/cm² above the band gap of 0.12 eV, of which a film 500 nm thick on a mirror, with no reflection at its front, absorbs 68.7. With only the radiative loss of a perfect absorber with that gap, the film's efficiency would be 0.3%.", "Without the coupling, by the same functional and shift, absorption would reach 1 per μm at 0.42 eV, which is 0.04 eV above its band gap of 0.38 eV; at 589 nm the absorption would be 73 per μm and the index 4.64; the film's efficiency would be 8.6%.", "The shift exceeds the unshifted direct gap with the coupling, so the strength of the absorption near the edge is uncertain. With the coupling the unshifted direct gap is under 0.15 eV. In this sum one k-point at so narrow a gap stands for its whole cell of the mesh, or is missed, so the absorption near the edge and the permittivity can be out several times over.", "The remaining notes are on the crystal's structure and ground state.", "In r²SCAN+rVV10, a gap as narrow as this crystal's is often half the real one, or less."], "on_the_method": {"known_error": "Our tests don't cover a spectrum that fails its checks."}}, "run_times": {"this_property": ["r²SCAN single point, 2 runs (8 atoms): 9 s (45 k-points) and 13 s (144 k-points) on 4 vCPUs (AMD EPYC).", "r²SCAN single point with band energies (8 atoms, 96 k-points, bands at 102 k-points): 11 s on 16 vCPUs (AMD EPYC).", "r²SCAN single point with band energies, 2 runs (8 atoms, 96 k-points): 11 s (bands at 4 k-points) and 14 s (bands at 16 k-points) on 4 vCPUs (AMD EPYC).", "HSE06 single point with band energies, 2 runs (8 atoms, 54 k-points): 22 s (bands at 3 k-points) and 27 s (bands at 4 k-points) on 16 vCPUs (AMD EPYC).", "r²SCAN+SOC single point with band energies (8 atoms, 54 k-points, with a search for the band edges over many further k-points): 14 s on 16 vCPUs (AMD EPYC).", "r²SCAN+SOC ground state and band symmetries (8 atoms, 96 k-points): 55 s on 16 vCPUs (AMD EPYC).", "r²SCAN+SOC single point with independent-particle optics (8 atoms, 96 k-points, 2,592-point k-mesh for the optics, 100 empty bands): 47 min on 16 vCPUs (Intel Xeon).", "r²SCAN single point with independent-particle optics (8 atoms, 96 k-points, 2,592-point k-mesh for the optics, 50 empty bands): 1.9 min on 16 vCPUs (AMD EPYC).", "r²SCAN single point with independent-particle optics (8 atoms, 120 k-points, 50 empty bands, k·p interpolation between the k-points): 14 min on 4 vCPUs (AMD EPYC).", "Together these used 15 vCPU-hours."]}}